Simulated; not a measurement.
{"formula": "PrYCu2O2S2", "space_group": "P4mm", "property": "refractive index and optical absorption", "method": {"name": "r²SCAN by independent particles, moved to HSE06's gap, without excitons, local fields, phonons or spin–orbit coupling", "program": "our DFT code", "known_error": "We have no test with 4f electrons held in the core, and in our tests on 54 other crystals with direct gaps over 1.2 eV, it missed the refractive index measured below the gap by 3% on average."}, "notes": ["The 4f electrons of Pr are held in the core, so every transition from or to them is missing, and the real crystal can absorb light below these onsets.", "The onsets share the error of HSE06's gap. In our tests on 80 compounds of Cu or Ag, HSE06 missed the measured gap by 0.35 eV on average, and was usually too narrow.", "The remaining notes are on the crystal's structure and ground state.", "Pr is calculated as trivalent, with its 4f electrons held in the core, so their moment and levels are left out. Its PAW file is pslibrary's, regenerated with an added f projector that was set by agreement with VASP.", "Pr's filled 4f level can really lie above the anions' bands, and narrow the gap greatly.", "r²SCAN puts Cu's and Ag's filled d levels too high, so such a compound's gap is typically 0.6 to 1.1 eV too narrow, and can close."], "values": {"refractive_index_at_long_wavelengths": 2.49, "electronic_permittivity": 6.18, "refractive_index_at_589_nm": 2.63, "refractive_index_at_589_nm_by_polarisation": {"across c": 2.68, "along c": 2.52}, "birefringence_at_long_wavelengths": 0.113, "birefringence_at_589_nm": 0.152, "abbe_number": null, "onset_of_direct_absorption_at_1_per_μm_eV": 2.76, "onset_above_band_gap_eV": 0.06, "onset_of_direct_absorption_at_10_per_μm_eV": 3.65, "direct_absorption_at_589_nm_per_μm": 0, "efficiency_of_an_ideal_solar_cell_0.5_μm_thick_by_direct_absorption_percent": 7.3}, "structure": {"cell": {"a": 3.885, "c": 8.42}, "sites": [["Pr", "1a", 0, 0, 0], ["Y", "1b", 0.5, 0.5, 0.2837], ["Cu", "2c", 0.5, 0, 0.6401], ["O", "2c", 0.5, 0, 0.1557], ["S", "1a", 0, 0, 0.4784], ["S", "1b", 0.5, 0.5, 0.8127]], "relaxed_in": "r²SCAN", "starting_structure": "a calculated one from the Open Quantum Materials Database"}, "ground_state": {"method": "r²SCAN", "program": "our DFT code", "energy_above_hull_meV_per_atom": 27, "magnetic_order_without_4f_moments": "none"}, "notes_on_the_results": {"notes": ["Every transition is moved up by 0.75 eV, which makes the least direct gap 2.71 eV, as in HSE06. That is also its band gap.", "The transition across r²SCAN's least direct gap, at Γ, is allowed: its Kane energy 2|p|²/m is 1.49 eV, as a mean over polarisations (2.2 across c and 0.00 along c). That is summed over the 2 transitions within about 0.03 eV of the lowest.", "Some polarisation reaches 1 per μm at 2.74 eV, and at 3.17 eV all of them do, a spread of 0.44 eV. By axis, it is first reached at 2.74 eV across c and 3.17 eV along c.", "Up to 10 eV, the mean ε₂, smoothed by 0.1 eV, has peaks of 7.0 at 4.8 eV, 6.4 at 6.3 eV, 9.1 at 7.3 eV and 8.4 at 8.3 eV.", "The mean index rises by 0.1329 from 656 to 486 nm, for an Abbe number of 12.2, which doesn't count, since the crystal absorbs at or near those wavelengths.", "Sunlight (AM1.5G) offers 3.9 mA/cm² above the band gap of 2.71 eV, of which a film 500 nm thick on a mirror, with no reflection at its front, absorbs 3.3. With only the radiative loss of a perfect absorber with that gap, a film's efficiency would be 7.3%."]}, "run_times": {"this_property": ["Our DFT code, HSE06 single point with band energies (8 atoms, 72 k-points, bands at 2 k-points): 49 s on 16 vCPUs (Intel Xeon).", "Our DFT code, r²SCAN single point with independent-particle optics (8 atoms, 128 k-points, 79 bands, k·p interpolation between the k-points): 45 s on 4 vCPUs (Intel Xeon).", "Our DFT code, r²SCAN single point with independent-particle optics (8 atoms, 128 k-points, 1 k-point for the optics, 23 empty bands): 16 s on 4 vCPUs (Intel Xeon).", "Together these used 17 vCPU-minutes."]}}